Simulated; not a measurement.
{"material": "monolayer TiS₃ on PtTe", "family": "contacts to monolayer semiconductors", "design": {"channel": "TiS3", "contact": "PtTe", "face": null}, "system": "monolayer TiS₃ on PtTe", "channel": "TiS₃", "contact": "PtTe", "contact_structure": "rhombohedral", "contact_face": "(0001)", "method": "One unstrained sheet on a slab of the contact, relaxed in r²SCAN+rVV10 by our DFT code, with 0.1 eV of Gaussian smearing, from a structure that the learned potential PET-MAD had chosen and relaxed. The free sheet's HSE06 band edges, with spin–orbit shifts from r²SCAN in VASP, are placed by the electrostatic potential at the sheet's innermost atoms. The values are the cells' weighted mean.", "check_against_measurements": {"summary": "Against published spectra of 18 monolayers on clean conductors (such as those of Bruix et al.), hole barriers were 0.20 eV off (root mean square, and 0.64 at worst), and the change from one channel to another 0.13 eV off, while three monolayer transistors' electron barriers (Xing et al. and Liu et al.) were 0.16 to 0.63 eV under the calculated ones. The change from one contact to another is much less sure: in those spectra it was 0.23 eV off, no better than predicting no change (0.20), and in devices, mostly of thicker flakes that were calculated as one sheet, it was 0.34 eV off against 0.42, a gain that rests on one laboratory's series, with only 5 of 14 large calculated changes measured at half their size or more. One more measured contact gave no result, as its relaxation didn't settle. A later comparison, with one spectrum each of MoSSe, WSSe, PtTe₂, phosphorene, arsenene and PbI₂ (such as that of Sakano et al.), was worse: their hole barriers were 0.38 eV off (0.73 for phosphorene), and a change of channel 0.41 eV, against 0.73 for predicting none. Beyond those, only the dichalcogenides of Mo and W, PtSe₂, InSe and GaSe were compared. The other properties, the metallic compounds and most of the other contacts weren't.", "properties": {"electron barrier": {"bar": "missed, with an error of 0.23 eV in a change of contact in spectra, against 0.20 for predicting no change, though it met the bar in devices and, over all the spectra, for a change of channel", "least_change_taken_as_resolved": "0.45 eV"}, "hole barrier": {"bar": "missed, with an error of 0.23 eV in a change of contact in spectra, against 0.20 for predicting no change, though it met the bar in devices and, over all the spectra, for a change of channel", "least_change_taken_as_resolved": "0.45 eV"}}, "failed": {"a barrier's change between two contacts, against spectra": "an error in a change of 0.23 eV, against a bar of 0.40 and 0.20 for predicting no change, though it beat that against devices"}}, "limits": "This is an ideal, clean and static contact to an undoped sheet, unlike a metal that is evaporated straight onto one. The free sheet's edges are moved rigidly, which leaves out the contact's screening of the gap and the mixing of their states. Barriers read from transistors can be far lower. Only pure Fe, Co and Ni have spin, and no charge density wave is looked for, though a contact's free top layer can relax into one. The sheet can shift one thin slab's work function by up to about 0.3 eV.", "definitions": "The electron barrier is the sheet's conduction edge less the Fermi level, and the hole barrier the Fermi level less its valence edge. The spacing is between the two facing planes of atoms. The work of separation parts the two without letting either relax.", "free_sheet": {"structure": "ZrSe₃ type", "lattice_A": [3.401, 5.006], "ionisation_energy_eV": 5.817, "electron_affinity_eV": 4.702}, "values": {"electron_barrier_eV": 0.353, "hole_barrier_eV": 0.762, "work_function_of_slab_underside_eV": 4.781, "vacuum_level_change_on_adding_sheet_eV": 0.281, "rigid_work_of_separation_J_per_m2": 0.369, "spacing_between_outer_planes_A": 3.237}, "cells": [{"contact_thickness": "2 layers", "contact_strains": [0.0109, -0.0087], "area_A2": 68.1, "weight": 1, "values": {"electron_barrier_eV": 0.353, "hole_barrier_eV": 0.762, "work_function_of_slab_underside_eV": 4.781, "vacuum_level_change_on_adding_sheet_eV": 0.281, "rigid_work_of_separation_J_per_m2": 0.369, "spacing_between_outer_planes_A": 3.237}, "largest_force_eV_per_A": 0.008, "structure_from_learned_potential": {"cell_A": [[-6.802, 0.0, 0.0], [-3.401, -10.012, 0.0], [0.0, 0.0, 33.73]], "symbols": ["Ti", "Ti", "S", "S", "S", "S", "S", "S", "Ti", "Ti", "S", "S", "S", "S", "S", "S", "Ti", "Ti", "S", "S", "S", "S", "S", "S", "Ti", "Ti", "S", "S", "S", "S", "S", "S", "Te", "Te", "Te", "Te", "Te", "Pt", "Pt", "Pt", "Pt", "Pt", "Pt", "Pt", "Pt", "Pt", "Pt", "Te", "Te", "Te", "Te", "Te", "Te", "Te", "Te", "Te", "Te", "Pt", "Pt", "Pt", "Pt", "Pt", "Pt", "Pt", "Pt", "Pt", "Pt", "Te", "Te", "Te", "Te", "Te"], "positions_A": [[-11.98, -11.501, 25.232], [-10.279, -9.002, 22.561], [-11.983, -10.013, 21.041], [-10.283, -10.486, 26.729], [-11.976, -7.976, 21.062], [-10.278, -7.514, 26.728], [-11.978, -9.0, 24.321], [-10.28, -11.501, 23.459], [-8.579, -11.501, 25.231], [-6.878, -8.993, 22.561], [-8.559, -10.023, 21.06], [-6.881, -10.487, 26.729], [-8.598, -7.987, 21.041], [-6.877, -7.514, 26.729], [-8.577, -8.998, 24.321], [-6.877, -11.5, 23.459], [-8.579, -6.495, 25.232], [-6.883, -3.992, 22.563], [-8.575, -5.012, 21.054], [-6.882, -5.481, 26.73], [-8.591, -2.976, 21.055], [-6.877, -2.507, 26.729], [-8.581, -3.993, 24.322], [-6.879, -6.495, 23.46], [-5.178, -6.496, 25.231], [-3.481, -3.992, 22.561], [-5.177, -5.012, 21.051], [-3.481, -5.481, 26.729], [-5.193, -2.975, 21.052], [-3.477, -2.508, 26.728], [-5.179, -3.993, 24.322], [-3.476, -6.495, 23.459], [-6.871, -4.006, 17.819], [-3.47, -1.997, 17.839], [-0.068, -0.001, 17.818], [-6.871, -8.012, 17.817], [-3.469, -6.015, 17.839], [-1.187, -2.004, 16.589], [-4.582, -0.004, 16.583], [-4.582, -8.01, 16.584], [-7.988, -6.009, 16.588], [-4.577, -4.007, 16.598], [-5.701, -6.004, 15.1], [-2.298, -4.006, 15.098], [-5.701, -2.009, 15.1], [-2.298, 0.001, 15.092], [-9.1, -8.013, 15.092], [-6.813, -4.006, 13.848], [-3.413, -2.004, 13.853], [-0.008, -0.005, 13.848], [-6.81, -8.007, 13.848], [-3.412, -6.008, 13.852], [-1.134, -2.002, 10.986], [-4.535, 0.0, 10.986], [-4.535, -8.01, 10.986], [-7.936, -6.007, 10.986], [-4.535, -4.005, 10.986], [-2.267, 0.0, 9.728], [-9.07, -8.01, 9.728], [-5.668, -6.007, 9.728], [-2.267, -4.005, 9.728], [-5.668, -2.002, 9.728], [-6.802, -4.005, 8.234], [-3.401, -2.002, 8.234], [0.0, 0.0, 8.234], [-6.802, -8.01, 8.234], [-3.401, -6.007, 8.234], [-1.134, -2.002, 7.0], [-4.535, 0.0, 7.0], [-4.535, -8.01, 7.0], [-7.936, -6.007, 7.0], [-4.535, -4.005, 7.0]]}, "structure_after_dft": {"cell_A": [[-6.802, 0.0, 0.0], [-3.401, -10.012, 0.0], [0.0, 0.0, 33.73]], "symbols": ["Ti", "Ti", "S", "S", "S", "S", "S", "S", "Ti", "Ti", "S", "S", "S", "S", "S", "S", "Ti", "Ti", "S", "S", "S", "S", "S", "S", "Ti", "Ti", "S", "S", "S", "S", "S", "S", "Te", "Te", "Te", "Te", "Te", "Pt", "Pt", "Pt", "Pt", "Pt", "Pt", "Pt", "Pt", "Pt", "Pt", "Te", "Te", "Te", "Te", "Te", "Te", "Te", "Te", "Te", "Te", "Pt", "Pt", "Pt", "Pt", "Pt", "Pt", "Pt", "Pt", "Pt", "Pt", "Te", "Te", "Te", "Te", "Te"], "positions_A": [[-11.995, -11.5, 25.183], [-10.295, -9.005, 22.523], [-12.01, -10.01, 21.004], [-10.293, -10.483, 26.682], [-11.985, -7.972, 21.029], [-10.295, -7.512, 26.681], [-11.996, -8.999, 24.288], [-10.295, -11.501, 23.412], [-8.593, -11.5, 25.181], [-6.894, -8.99, 22.523], [-8.583, -10.023, 21.03], [-6.893, -10.481, 26.681], [-8.608, -7.985, 21.004], [-6.893, -7.511, 26.682], [-8.595, -8.995, 24.288], [-6.893, -11.5, 23.41], [-8.594, -6.494, 25.183], [-6.894, -3.992, 22.527], [-8.589, -5.01, 21.02], [-6.892, -5.476, 26.68], [-8.588, -2.972, 21.022], [-6.893, -2.506, 26.681], [-8.598, -3.991, 24.289], [-6.894, -6.494, 23.411], [-5.192, -6.494, 25.181], [-3.492, -3.991, 22.519], [-5.2, -5.01, 21.014], [-3.492, -5.477, 26.682], [-5.202, -2.973, 21.013], [-3.492, -2.505, 26.683], [-5.19, -3.991, 24.288], [-3.491, -6.495, 23.41], [-6.892, -4.024, 17.772], [-3.488, -2.017, 17.792], [-0.086, -0.019, 17.773], [-6.889, -8.031, 17.772], [-3.488, -6.033, 17.794], [-1.204, -2.018, 16.55], [-4.6, -0.021, 16.545], [-4.599, -8.024, 16.546], [-8.006, -6.026, 16.551], [-4.596, -4.023, 16.56], [-5.723, -6.024, 15.074], [-2.322, -4.025, 15.075], [-5.723, -2.028, 15.073], [-2.32, -0.018, 15.068], [-9.122, -8.032, 15.069], [-6.844, -4.024, 13.822], [-3.441, -2.022, 13.829], [-0.038, -0.023, 13.823], [-6.84, -8.025, 13.822], [-3.441, -6.026, 13.83], [-1.134, -2.002, 11.07], [-4.535, 0.0, 11.07], [-4.535, -8.01, 11.07], [-7.936, -6.007, 11.07], [-4.535, -4.005, 11.07], [-2.267, 0.0, 9.823], [-9.07, -8.01, 9.823], [-5.668, -6.007, 9.823], [-2.267, -4.005, 9.823], [-5.668, -2.002, 9.823], [-6.802, -4.005, 8.347], [-3.401, -2.002, 8.347], [0.0, 0.0, 8.347], [-6.802, -8.01, 8.347], [-3.401, -6.007, 8.347], [-1.134, -2.002, 7.108], [-4.535, 0.0, 7.108], [-4.535, -8.01, 7.108], [-7.936, -6.007, 7.108], [-4.535, -4.005, 7.108]]}}], "notes_on_the_results": {"notes": ["in the slab's own method the sheet's conduction edge lies at −0.02 eV from the Fermi level, so with 0.1 eV of smearing electrons enter that band and hold the Fermi level there; the electron barrier uses HSE06's edge with its spin–orbit shift, which lies at +0.37 eV from that one"]}, "run_times": ["starting structure from the learned potential PET-MAD (72 atoms): 49 s on 16 vCPUs (AMD EPYC).", "r²SCAN+rVV10 relaxation in our DFT code (72 atoms): 721 s on 16 vCPUs (Intel Xeon).", "r²SCAN+rVV10 single point in our DFT code (72 atoms): 78 s on 60 vCPUs (AMD EPYC).", "r²SCAN+rVV10 single points on the whole and its two parts in our DFT code (72 atoms): 242 s on 16 vCPUs (Intel Xeon)."]}